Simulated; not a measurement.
{"formula": "Mg2HgCdSe4", "space_group": "I-42m", "property": "Seebeck coefficient against doping and temperature", "of": {"carriers": "holes"}, "method": {"name": "Boltzmann equation at a constant relaxation time, on r²SCAN's bands with spin–orbit coupling and without rVV10", "program": "The DFT code and BoltzTraP2 26.3.1"}, "notes": ["BoltzTraP2 interpolated the bands from 92 k-points that symmetry leaves distinct, and misses further points near the edges by about 2 meV.", "Each mass is that of one parabolic band with as many holes and the same conductivity or Seebeck coefficient.", "The values without an axis are for grains of all orientations side by side.", "While one sign of carrier conducts, the coefficient depends on how the relaxation time changes with energy, and not on its length. The second set of values has scattering in proportion to the density of states, which in doped crystals missed measurements by more, nearly always falling short, and sometimes had the wrong sign.", "Doping only moves the Fermi level in the static crystal's bands, which is crude at 10²¹ per cm³. Phonon drag and polarons are left out, and whether the crystal can be so doped or so heated isn't calculated.", "The remaining notes are on the crystal's structure and ground state.", "The gap in r²SCAN+rVV10 is typically 20 to 30% too narrow, by our tests.", "With spin–orbit coupling a gap in r²SCAN+rVV10 is usually too narrow, so it needn't be nearer the real one than the gap without."], "caution": "Some of these results are doubtful; see the notes after them.", "structure": {"cell": {"a": 6.047, "c": 11.946}, "sites": [["Mg", "4d", 0, 0.5, 0.25], ["Hg", "2a", 0, 0, 0], ["Cd", "2b", 0, 0, 0.5], ["Se", "8i", 0.2481, 0.2481, 0.3686]], "relaxed_in": "r²SCAN+rVV10", "starting_structure": "a calculated one from the Alexandria database"}, "values": {"net_doping_per_cm3": [1e+18, 1e+19, 1e+20, 1e+21], "seebeck_coefficient_microvolt_per_K": {"300 K": [512, 323, 167, 62], "600 K": [650, 453, 265, 116], "900 K": [720, 522, 328, 156]}, "seebeck_coefficient_with_scattering_by_density_of_states_microvolt_per_K": {"300 K": [381, 197, 86, 23], "600 K": [532, 337, 166, 51], "900 K": [607, 416, 229, 80]}, "seebeck_coefficient_by_axis_microvolt_per_K": {"a": {"300 K": [506, 318, 166, 61], "600 K": [648, 452, 265, 117], "900 K": [721, 523, 329, 158]}, "c": {"300 K": [528, 336, 169, 63], "600 K": [653, 456, 266, 114], "900 K": [718, 520, 325, 150]}}, "conductivity_over_relaxation_time_1e18_per_ohm_m_s": {"300 K": [0.029, 0.28, 2.6, 23], "600 K": [0.025, 0.25, 2.4, 22], "900 K": [0.023, 0.23, 2.2, 20]}, "conductivity_over_relaxation_time_by_axis_1e18_per_ohm_m_s": {"a": {"300 K": [0.032, 0.31, 2.8, 25], "600 K": [0.027, 0.27, 2.7, 24], "900 K": [0.025, 0.25, 2.4, 22]}, "c": {"300 K": [0.022, 0.22, 2.1, 19], "600 K": [0.02, 0.2, 2.0, 18], "900 K": [0.018, 0.18, 1.8, 16]}}, "undoped_seebeck_coefficient_microvolt_per_K": {"900 K": -602}, "undoped_seebeck_coefficient_with_scattering_by_density_of_states_microvolt_per_K": {"900 K": -803}, "undoped_seebeck_coefficient_by_axis_microvolt_per_K": {"a": {"900 K": -592}, "c": {"900 K": -624}}, "undoped_conductivity_over_relaxation_time_1e18_per_ohm_m_s": {"900 K": 0.00071}, "undoped_conductivity_over_relaxation_time_by_axis_1e18_per_ohm_m_s": {"a": {"900 K": 0.00075}, "c": {"900 K": 0.00063}}, "undoped_carriers_of_each_sign_per_cm3": {"900 K": 4100000000000000.0}, "fermi_level_below_the_valence_band_top_eV": {"300 K": [-0.08, -0.01, 0.06, 0.23], "600 K": [-0.23, -0.11, 0.02, 0.21], "900 K": [-0.42, -0.24, -0.06, 0.17]}, "conductivity_mass_in_electron_masses": {"300 K": [0.98, 1.0, 1.1, 1.2], "600 K": [1.1, 1.1, 1.2, 1.3], "900 K": [1.2, 1.2, 1.3, 1.4]}, "seebeck_mass_in_electron_masses": {"300 K": [1.2, 1.2, 1.5, 2.1], "600 K": [1.7, 1.7, 1.8, 2.2], "900 K": [1.9, 1.9, 2.0, 2.2]}, "highest_power_factor_over_relaxation_time_1e10_W_per_m_K2_s": {"300 K": 8.7, "600 K": 30, "900 K": 49}, "doping_at_that_power_factor_per_cm3": {"300 K": 1e+21, "600 K": 1e+21, "900 K": 1e+21}, "seebeck_coefficient_at_that_power_factor_microvolt_per_K": {"300 K": 62, "600 K": 116, "900 K": 156}, "with_a_coefficient_of_at_least_100_microvolt_per_K": {"highest_power_factor_over_relaxation_time_1e10_W_per_m_K2_s": {"300 K": 8.6}, "doping_at_that_power_factor_per_cm3": {"300 K": 3e+20}, "seebeck_coefficient_at_that_power_factor_microvolt_per_K": {"300 K": 101}}, "gap_of_these_bands_eV": 1.44}, "ground_state": {"method": "r²SCAN+rVV10", "program": "dft", "energy_above_hull_meV_per_atom": 26, "magnetic_order": "none"}, "notes_on_the_results": {"notes": ["The bands have a gap of 1.44 eV, against a gap of 1.55 eV without spin–orbit coupling.", "Within 0.3 eV of their top, the valence bands have maxima at Γ (one valley) and at Γ (one valley, 0.07 eV lower).", "The undoped values hang on the gap, and the coefficient above all on the assumption that electrons and holes have the same relaxation time. At 900 K they hold only for a perfect crystal, since a real one's defects can outnumber so few carriers. At 900 K the coefficient can be tens of μV/K off, since the sums count no state over 18 kT from the Fermi level. At 300 and 600 K the gap is too wide for the sums to give them.", "The highest power factor is sought among the dopings of 10¹⁷ to 10²¹ per cm³ that give the coefficient the carriers' own sign, and leave the Fermi level within 0.5 eV of the gap. At 300, 600 and 900 K it is still rising at one of those limits. At 300 K its coefficient is under 100 μV/K in size, so the carriers' own conduction of heat would leave a poor thermoelectric."], "on_the_method": {"known_error": "In our only tests with gaps over 1 eV in r²SCAN, on three oxides and TiCoSb, whose gaps reach 2.2 eV, it fell short of all 14 measured coefficients, typically by a third."}}, "run_times": {"this_property": ["r²SCAN single point, 2 runs (8 atoms): 9 s (75 k-points) and 14 s (200 k-points) on 4 vCPUs (AMD EPYC).", "r²SCAN single point with band energies, 2 runs (8 atoms, 75 k-points): 8 s (bands at 3 k-points) and 26 s (bands at 49 k-points) on 4 vCPUs (AMD EPYC).", "r²SCAN+SOC single point with band energies, 3 runs (8 atoms, 75 k-points): from 16 s (bands at 20 k-points) to 30 s (bands at 70 k-points) on 16 vCPUs (AMD EPYC), summing to 65 s.", "r²SCAN+SOC single point with band energies (8 atoms, 75 k-points, bands at 3 k-points): 23 s on 4 vCPUs (AMD EPYC).", "BoltzTraP2, band interpolation and Boltzmann transport (8 atoms, 14 bands, 92 irreducible k-points): 7 s on 4 vCPUs (Intel Xeon).", "BoltzTraP2, band interpolation and search for valleys (8 atoms, 14 bands, 92 irreducible k-points): 7 s on 4 vCPUs (Intel Xeon).", "Together these used 24 vCPU-minutes."]}}